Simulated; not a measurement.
{"formula": "Mn2As", "space_group": "P4/nmm", "property": "optical response and colour of a metal", "method": {"name": "r²SCAN", "program": "dft", "known_error": "In our tests on 21 metals, its reflectance near 633 nm missed the measured one by 4 percentage points in the median, but by 19 to 28 in copper, TiN and AuAl₂, and in an earlier test by 38 in VN."}, "notes": ["The spectrum is that of independent particles, without local fields or spin–orbit coupling. The free electrons' damping isn't calculated, but taken as 0.1 eV. The transitions between bands are smeared by 0.1 eV, and their lifetimes, which would smooth peaks and dips, are left out.", "A reflectance is a flat surface's at normal incidence, and the colour is that of its mirror reflection in daylight. They and ε are means over polarisations. The film is free-standing and has that mean ε, and the sunlight is AM1.5G. The sphere is far smaller than the wavelength, and a value for a range is a mean over photon energy.", "These are the figures of the magnetic order that is given, and can change much with that order. The plasma energy and colour can be far off if the moments are false.", "The lowest plasmon is taken as the first energy at which ε₁ rises through zero with an ε₂ under 2, or under 5 if that zero is sharp. The strongest peak of energy loss can lie far higher. Over 8 eV ε₁ often grazes zero, so the plasmon can be many eV wide, and another zero could have counted. Its energy hasn't been tested against measurement.", "The remaining notes are on the crystal's structure and ground state.", "r²SCAN can give a metal moments that are too large, or that the real one lacks, and can choose the wrong order.", "r²SCAN's large moments on Mn made several metals' volumes over 5% too large in our tests."], "caution": "The crystal's structure or ground state is in some doubt; see the notes after the results.", "structure": {"origin_choice": 2, "cell": {"a": 3.868, "c": 6.293}, "sites": [["Mn", "2a", 0.75, 0.25, 0], ["Mn", "2c", 0.25, 0.25, 0.328], ["As", "2c", 0.25, 0.25, 0.7322]], "relaxed_in": "r²SCAN", "starting_structure": "a measured one from the Crystallography Open Database"}, "values": {"unscreened_plasma_energy_of_free_electrons_eV": 2.92, "least_unscreened_plasma_energy_over_polarisations_eV": 1.59, "polarisation_of_plasmon_and_onset": "across c", "lowest_plasmon_eV": 17.5, "interband_onset_eV": null, "reflectance_percent": {"450 nm": 44, "550 nm": 47, "633 nm": 46, "650 nm": 47}, "permittivity_at_633_nm": {"ε1": 6.4, "ε2": 17}, "interband_ε2": {"0.5 eV": 13, "0.75 eV": 15, "1 eV": 16, "1.25 eV": 22, "1.5 eV": 18, "2 eV": 16, "3 eV": 11, "5 eV": 8.6}, "colour_CIELAB": {"L*": 74, "a*": -1, "b*": 3, "C*": 3}, "sunlight_absorbed_by_an_opaque_piece_percent": 53, "daylight_through_a_10_nm_film_percent": 27, "width_of_hyperbolic_range_eV": 0.0, "absorption_of_a_small_sphere_in_water_um2_per_um3": {"400 to 700 nm": 15, "700 to 1350 nm": 4.8}, "mean_interband_ε2_from_800_to_2500_nm": 17}, "ground_state": {"method": "r²SCAN", "program": "dft", "energy_above_hull_meV_per_atom": 0, "magnetic_order": "antiferromagnetic", "kind_of_order_is_decided_in_this_method": false}, "notes_on_the_results": {"notes": ["The free electrons' plasma energy is 2.92 eV (3.4 across c and 1.6 along c). The plasmon is given for light polarised across c, where the crystal conducts best. That polarisation's ε₁ first rises through zero at 0.82 eV, but with an ε₂ of 17 that is too damped to count as a plasmon. The lowest zero that is sharp, or has little loss, is the plasmon at 17.50 eV.", "Up to 8 eV, the mean ε₂ of the transitions between bands has local peaks of 23 at 1.3 eV and 12 at 3.9 eV. For light polarised across c, the ε₂ of the transitions between bands is already over 1 at 0.3 eV, the lowest energy that is looked at, so no onset is given. A clear window, in which it stays under 1 just above the plasmon, is looked for only where the plasmon lies under 5 eV.", "At 633 nm, depending on the polarisation, it reflects 45% across c and 48% along c, a contrast of 4 points by the unrounded values.", "The absorption of a small sphere of it in water has no strong, clear peak between 0.5 and 5 eV, but rises to 49 μm² per μm³ by 5 eV. The sphere's plasmon needs ε₁ near −3.5 and a small ε₂.", "From 0.3 eV, the lowest energy that is looked at, to 0.81 eV, ε₁ is negative for one polarisation and positive for another, and that is the widest of several such stretches. But to count as hyperbolic it has to be larger in size than ε₂ in both, and no such range is 0.05 eV wide. Within that stretch it comes nearest at 0.43 eV, where ε is −26 + 29i across c and 11 + 11i along c.", "The remaining notes are on the crystal's structure and ground state.", "Its volume ends 6% larger than in the measured structure from which it began, which is beyond the usual error.", "The magnetic order is undecided, since the lowest states are too close to rank with confidence."]}, "run_times": {"this_property": ["r²SCAN single point with independent-particle optics (12 atoms, 484 k-points, 97 empty bands, spin-polarised): 17 min on 16 vCPUs (AMD EPYC)."]}}